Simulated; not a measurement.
{"formula": "Na2BaTi2Si4O14", "space_group": "Ima2", "property": "electric field gradients and quadrupole couplings", "method": {"name": "r²SCAN", "program": "dft", "known_error": "In our tests on 74 crystals, 83 quadrupole couplings of various elements lay typically 10% from the measured ones, and within 25% four times in five, though small ones can be far off."}, "notes": ["The gradients are for atoms at rest. Vzz is the tensor's principal value of largest size. A coupling is the size of eQVzz/h, for the isotope's tabulated quadrupole moment Q (Stone, IAEA, INDC(NDS)-0833, 2021). A site's number counts its element's sites in the structure's order.", "The remaining notes are on the crystal's structure and ground state.", "In a wide-gap oxide of Ti, V, Nb, Ta, Mo or W, the gap in r²SCAN is typically 0 to 15% below the measured edge of absorption, by our tests."], "caution": "Some of these results are doubtful; see the notes after them.", "values": {"sites": {"Na1": {"Vzz_1e21_V_per_m2": 2.24, "asymmetry": 0.28, "Vzz_axis": "at 83° to its shortest bond (to O)", "isotope": "23Na", "quadrupole_coupling_size_MHz": 5.63, "highest_NQR_line_MHz": 2.85}, "Na2": {"Vzz_1e21_V_per_m2": -0.68, "asymmetry": 0.08, "Vzz_axis": "at 43° to its shortest bond (to O)", "isotope": "23Na", "quadrupole_coupling_size_MHz": 1.71, "highest_NQR_line_MHz": 0.855}, "Ba": {"Vzz_1e21_V_per_m2": 13.7, "asymmetry": 0.28, "isotope": "137Ba", "quadrupole_coupling_size_MHz": 78.3, "highest_NQR_line_MHz": 39.7}, "Ti1": {"Vzz_1e21_V_per_m2": -3.69, "asymmetry": 0.19, "isotope": "49Ti", "quadrupole_coupling_size_MHz": 22.0, "highest_NQR_line_MHz": 4.7}, "Ti2": {"Vzz_1e21_V_per_m2": -1.04, "asymmetry": 0.5, "isotope": "49Ti", "quadrupole_coupling_size_MHz": 6.2, "highest_NQR_line_MHz": 1.29}, "Si1": {"Vzz_1e21_V_per_m2": -2.22, "asymmetry": 0.77}, "Si2": {"Vzz_1e21_V_per_m2": -2.14, "asymmetry": 0.86}, "O1": {"Vzz_1e21_V_per_m2": 0.69, "asymmetry": 0.52, "isotope": "17O", "quadrupole_coupling_size_MHz": 0.426, "highest_NQR_line_MHz": 0.122}, "O2": {"Vzz_1e21_V_per_m2": 0.52, "asymmetry": 0.05, "isotope": "17O", "quadrupole_coupling_size_MHz": 0.32, "highest_NQR_line_MHz": 0.096}, "O3": {"Vzz_1e21_V_per_m2": 9.1, "asymmetry": 0.16, "isotope": "17O", "quadrupole_coupling_size_MHz": 5.63, "highest_NQR_line_MHz": 1.68}, "O4": {"Vzz_1e21_V_per_m2": 7.6, "asymmetry": 0.24, "isotope": "17O", "quadrupole_coupling_size_MHz": 4.7, "highest_NQR_line_MHz": 1.4}, "O5": {"Vzz_1e21_V_per_m2": 5.55, "asymmetry": 0.24, "isotope": "17O", "quadrupole_coupling_size_MHz": 3.44, "highest_NQR_line_MHz": 1.02}, "O6": {"Vzz_1e21_V_per_m2": 5.42, "asymmetry": 0.33, "isotope": "17O", "quadrupole_coupling_size_MHz": 3.36, "highest_NQR_line_MHz": 0.986}, "O7": {"Vzz_1e21_V_per_m2": 5.09, "asymmetry": 0.33, "isotope": "17O", "quadrupole_coupling_size_MHz": 3.15, "highest_NQR_line_MHz": 0.926}, "O8": {"Vzz_1e21_V_per_m2": 5.14, "asymmetry": 0.35, "isotope": "17O", "quadrupole_coupling_size_MHz": 3.18, "highest_NQR_line_MHz": 0.933}}}, "structure": {"cell": {"a": 10.413, "b": 13.918, "c": 8.1}, "sites": [["Na", "4a", 0, 0, 0], ["Na", "4b", 0.25, 0.1509, 0.0064], ["Ba", "4b", 0.25, 0.7489, 0.5015], ["Ti", "4b", 0.25, 0.5316, 0.7725], ["Ti", "4b", 0.25, 0.5333, 0.2747], ["Si", "8c", 0.0297, 0.1445, 0.2962], ["Si", "8c", 0.0298, 0.1452, 0.6925], ["O", "4b", 0.25, 0.5343, 0.9838], ["O", "4b", 0.25, 0.5474, 0.4856], ["O", "8c", 0.0367, 0.1409, 0.4943], ["O", "8c", 0.0892, 0.2492, 0.2422], ["O", "8c", 0.1173, 0.0659, 0.7809], ["O", "8c", 0.1192, 0.0647, 0.2121], ["O", "8c", 0.1188, 0.6387, 0.7383], ["O", "8c", 0.1191, 0.6405, 0.2478]], "relaxed_in": "r²SCAN", "starting_structure": "a calculated one from the Materials Project"}, "ground_state": {"method": "r²SCAN", "program": "dft", "energy_above_hull_meV_per_atom": 15, "magnetic_order": "none"}, "notes_on_the_results": {"notes": ["Where the asymmetry is near 1, Vzz's sign and axis say little."]}, "run_times": {"this_property": ["r²SCAN single point with electric field gradients (46 atoms, 72 k-points): 24 s on 16 vCPUs (AMD EPYC)."]}}